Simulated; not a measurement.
{"formula": "Mn3Ir", "space_group": "Pm-3m", "property": "relaxed structure and ground state", "method": {"name": "r²SCAN+D4", "program": "dft", "in_general": "The crystal is relaxed with density functional theory in a plane-wave PAW code, using r²SCAN+D4, with spin. That is r²SCAN, a meta-GGA functional, with the D4 correction for dispersion forces. DFT starts from a learned potential's guess (PET-MAD or PET-OMat) where that lies near the starting structure, and from the starting structure too where the guess goes far. A few collinear magnetic orders are tried wherever a moment survives, and the relaxation keeps the starting symmetry unless such an order lowers it. All this is at 0 K, for perfectly ordered crystals, without zero-point energy, spin–orbit coupling or a Hubbard U. D4 adds an attraction between pairs of atoms, whose strength goes by their elements, their numbers of neighbours and their estimated charges, and a term for triples. For many elements the pairs' strength can change abruptly with the number of neighbours, which put steps of up to 40 meV per atom in the energies of their measured crystals as we scaled the cells. Such steps turned up with Be, Na, Mg, K, Ca, Cr, Mn, Fe, Co, Ni, Rb, Sr, Tc, Ru, Pd, In, Sn, Cs, Ba, Eu, Re, Os, Tl and Pb, though seldom with some of them. Smaller ones, of up to about 7 meV per atom, also turned up with some of the other elements, most often Mo and W.", "caveats": ["In our tests, without D4, r²SCAN made most magnetic metals' net moments too large, a few by over half. A weak moment can be several times too large, and even a large one may not be real."]}, "notes": ["In our tests, without D4, r²SCAN made most magnetic metals' net moments too large, a few by over half. A weak moment can be several times too large, and even a large one may not be real.", "The dispersion term of r²SCAN+D4 can change abruptly with an atom's number of neighbours. As we scaled measured crystals' cells, this put steps of up to 36 meV per atom in the energies of some with Mn. We didn't check this crystal or its elements' references for such a step. One could make its cell and energy wrong."], "caution": "Some of these results are doubtful; see the notes after them.", "values": {"volume_Å3_per_atom": 13.76, "density_g_per_cm3": 10.77, "formation_energy_eV_per_atom": -0.366, "band_gap_eV": 0.0, "magnetic_order": "ferrimagnetic", "net_spin_moment_μB_per_formula_unit": 3.68, "largest_atomic_spin_moment_μB": 3.7}, "structure": {"cell": {"a": 3.804}, "sites": [["Mn", "3c", 0, 0.5, 0.5], ["Ir", "1a", 0, 0, 0]], "relaxed_in": "r²SCAN+D4", "starting_structure": "a calculated one from the Alexandria database", "before_relaxation": {"space_group": "Pm-3m", "cell": {"a": 3.694}, "sites": [["Mn", "3c", 0, 0.5, 0.5], ["Ir", "1a", 0, 0, 0]]}}, "notes_on_the_results": {"notes": ["Relaxed Mn₃Ir: space group Pm-3m, 4 atoms in the primitive cell, 13.76 Å³ per atom, 10.77 g/cm³", "Neighbours: Mn has 8 Mn at 2.69 Å and 4 Ir at 2.69 Å [cuboctahedron]. Ir has 12 Mn at 2.69 Å [cuboctahedron]. The shortest Ir–Ir distance is 3.80 Å.", "Formation energy: −0.366 eV per atom, from antiferromagnetic δ-Mn (space group Im-3m, not its usual form) and fcc Ir (space group Fm-3m).", "Magnetism: ferrimagnetic, with a net moment of 3.68 μB per formula unit (μ₀M = 0.780 T). Spins are opposed in 2/3 of the Mn–Mn pairs at 2.69 Å and in none at 3.80 Å. The moments within atomic spheres, whose radii are about 0.4 of each atom's shortest bond and so grow with it, are Mn 3.61 and −3.70; Ir 0.15 μB.", "This is the lowest state found from five collinear starts. On the structure relaxed from parallel spins, rougher runs with fewer k-points give the states these energies in meV per Mn, by the share of Mn–Mn pairs that are opposed: this order (2/3 at 2.75 Å and none at 3.89 Å), −367; 1/3 at 2.75 Å and 1/3 at 3.89 Å, −315; 2/3 at 2.75 Å and 1/3 at 3.89 Å, −307; half at 2.75 Å and all at 3.89 Å, −209; parallel, 0. With each relaxed and with the full k-points, this state lies 412 meV per Mn below parallel spins.", "By our own fit to the orders' energies, the couplings compete. So a non-collinear order, which this search leaves out, is likely to be lower.", "This order strains the crystal by up to 2.3%, which is averaged out in the structure above.", "Band gap (r²SCAN+D4): none, so it is a metal. The density of states at the Fermi level, averaged over about 0.1 eV, is 0.37 per eV per atom. Its spin polarisation is 38%, in favour of the minority spin."]}, "run_times": {"this_calculation": ["r²SCAN+D4 single point, 10 runs (spin-polarised): from 4 s (4 atoms, 9×9×9 k-mesh, light settings) to 12 s (8 atoms, 432 k-points, light settings) on 4 vCPUs (AMD EPYC), summing to 79 s.", "r²SCAN+D4 relaxation, 2 runs (4 atoms, 686 k-points, spin-polarised): 10 s (8 steps) and 12 s (5 steps) on 4 vCPUs (AMD EPYC).", "r²SCAN+D4 relaxation, 4 runs (spin-polarised): from 10 s (8 atoms, 7×7×7 k-mesh, 7 steps) to 22 s (4 atoms, 3,744 k-points, 4 steps) on 16 vCPUs (AMD EPYC), summing to 59 s.", "r²SCAN+D4 single point with band energies (4 atoms, 3,744 k-points, bands at 322 k-points, spin-polarised): 9 s on 16 vCPUs (AMD EPYC).", "Together these used 25 vCPU-minutes."]}}